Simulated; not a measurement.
{"formula": "LuBi", "space_group": "Fm-3m", "property": "relaxed structure and formation energy", "method": {"name": "r²SCAN+rVV10", "program": "our DFT code", "known_error": "On compounds with a large volume per atom in our tests, it missed measured formation enthalpies by 0.06 eV per atom and volumes by 1.7% on average. Its competing phases and elements may have used one too. Put on one zero, their energies agreed within 0.13 meV per atom in nine of ten, but about one magnetic run in fifty ended in another state."}, "notes": ["A learned potential took the relaxation's first steps, and DFT finished it. No distortion of lower symmetry was looked for, except any that an order of spins or orbitals brings, so the crystal may be unstable against one.", "The values with spin–orbit coupling rest on a further run, with no atom moved. All the others leave it out. In our tests on six compounds, our DFT code and VASP differed by 0.01 eV per atom on average in the coupling's effect on the formation energy.", "The hull is built from a list of measured and predicted phases of these elements, in the same method. Most of those were relaxed by a learned potential and then loosely by DFT, which in a few left the potential's cell as it was.", "Without spin–orbit coupling, which lowers free atoms of Tl, Pb, Bi and Po, the cohesive energy is too high.", "The states at the Fermi level are averaged over about 0.1 eV.", "Our list of phases has no other structure of this formula, so none was compared."], "values": {"formation_energy_eV_per_atom": -0.929, "energy_above_hull_meV_per_atom": 0, "cohesive_energy_eV_per_atom": 4.5, "band_gap_eV": 0.0, "states_at_fermi_level_per_eV_per_atom": 0.11, "unenhanced_sommerfeld_coefficient_mJ_per_K2_per_mol_of_atoms": 0.27, "density_g_per_cm3": 10.87, "volume_Å3_per_atom": 29.33, "magnetic_order": "none", "formation_energy_with_spin_orbit_eV_per_atom": -0.912, "band_gap_with_spin_orbit_eV": 0.0, "states_at_fermi_level_with_spin_orbit_per_eV_per_atom": 0.14, "dimensions_of_bonding": 3, "is_polar": false, "nearest_neighbours_Å": {"Lu–Bi": 3.08}, "neighbours": {"Lu": "6 Bi at 3.08 Å [octahedron]", "Bi": "6 Lu at 3.08 Å [octahedron]"}, "lowest_mixture_of_other_formulas": [{"formula": "Lu4Bi3", "space_group": "I-43d", "share_of_atoms": 0.875, "formation_energy_eV_per_atom": -0.718, "structure_is_by_analogy": true}, {"formula": "Bi", "share_of_atoms": 0.125}], "energy_above_that_mixture_meV_per_atom": -300}, "measured": ["The measured resistivity is 21.6 μΩ cm, at 300 K, by a four-probe method, on a single crystal (Pavlosiuk et al., arXiv:1712.08433, 2017).", "Measured: band gap 0 eV (metallic, no gap)."], "structure": {"cell": {"a": 6.168}, "sites": [["Lu", "4a", 0, 0, 0], ["Bi", "4b", 0.5, 0.5, 0.5]], "relaxed_in": "r²SCAN+rVV10", "before_relaxation": {"source": "a calculated one from the Materials Project", "space_group": "Fm-3m", "cell": {"a": 6.204}, "sites": [["Lu", "4a", 0, 0, 0], ["Bi", "4b", 0.5, 0.5, 0.5]]}}, "notes_on_the_results": {"notes": ["The formation energy is relative to hcp Lu (ferromagnetic in r²SCAN+rVV10, unlike the real metal; the moments lower it by about 25 meV per atom) and rhombohedral Bi.", "The relaxed crystal is itself among the listed phases, one from the Materials Project, and the Materials Project or the COD lists a sample in its space group.", "No lower state came from starting with parallel spins.", "Its electrons could fill whole bands, but these overlap the next by at least 1.07 eV."]}, "run_times": {"relaxation_and_ground_state": ["Our DFT code, r²SCAN+rVV10 single point, 4 runs (2 atoms): from 5 s (6×6×6 k-mesh, spin-polarised) to 6 s (1,024 k-points, spin-polarised, light settings) on 4 vCPUs (AMD EPYC), summing to 22 s.", "Our DFT code, r²SCAN+rVV10 relaxation, 2 runs (2 atoms, 4 steps): 7 s (12×12×12 k-mesh) and 11 s (15×15×15 k-mesh) on 4 vCPUs (AMD EPYC).", "Our DFT code, r²SCAN+rVV10 single point with band energies (2 atoms, 9×9×9 k-mesh, bands at 132 k-points): 6 s on 4 vCPUs (AMD EPYC).", "Our DFT code, r²SCAN+rVV10 single point with density of states (2 atoms, 13×13×13 k-mesh): 6 s on 4 vCPUs (AMD EPYC).", "Our DFT code, r²SCAN+rVV10+SOC single point with density of states (2 atoms, 13×13×13 k-mesh): 11 s on 4 vCPUs (AMD EPYC).", "Together these used 4.2 vCPU-minutes."]}}